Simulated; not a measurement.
{"formula": "IrCu3", "space_group": "R-3m", "property": "Mössbauer parameters", "of": {"nucleus": "193Ir"}, "method": {"name": "r²SCAN", "program": "dft", "known_error": "These runs use's own PAW data, which differ from the ground state's."}, "notes": ["Spin–orbit coupling is left out, which can move the gradients at and beside Ir. In our tests it moved some heavy elements' by next to nothing, and Bi's in Bi₂Se₃ by over half."], "values": {"sites": {"Ir": {"isomer_shift_mm_per_s": 0.6, "quadrupole_splitting_mm_per_s": 1.89, "Vzz_1e21_V_per_m2": 12.2, "asymmetry": 0, "Vzz_axis": "along c"}}}, "structure": {"cell": {"a": 2.623, "c": 25.014}, "sites": [["Ir", "3a", 0, 0, 0], ["Cu", "3b", 0, 0, 0.5], ["Cu", "6c", 0, 0, 0.2469]], "relaxed_in": "r²SCAN", "starting_structure": "a calculated one from the Alexandria database"}, "ground_state": {"method": "r²SCAN", "program": "dft", "energy_above_hull_meV_per_atom": 53, "magnetic_order": "none"}, "notes_on_the_results": {"notes": ["The parameters are for atoms at rest. Velocities are for the γ ray of 73 keV. The splitting has the sign of eQVzz, for the ground level's tabulated quadrupole moment Q of +751 mb (Stone, IAEA, INDC(NDS)-0833, 2021).", "By Löwdin's projections in the DFT code, Ir's d orbitals hold 8.04 electrons, and dxy + dx²−y² − (dxz + dyz)/2 − dz² is −0.30, with z along the axis of Vzz. These counts move charge from anions to cations, so they compare only between sites with like neighbours, and to about 0.03 electron. A positive imbalance makes Vzz more positive, but uneven p orbitals, which aren't counted, often outweigh it.", "The isomer shift is against Ir metal, from the density at the nucleus by a straight line that is fitted to the measured shifts of 7 sites. So few sites make the known error itself unsure, and five of them are complex ions, which we calculated in salts of our own choice.", "The remaining notes are on the crystal's structure and ground state.", "Another structure of this formula, one from Alexandria in space group Pnma, lies 22 meV per atom below the crystal."]}, "run_times": {"this_property": ["r²SCAN single point with electric field gradients (4 atoms, 21,296 k-points): 2.4 min on 4 vCPUs (Intel Xeon).", "r²SCAN single point with electric field gradients on a coarser k-mesh as a check (4 atoms, 8,192 k-points): 59 s on 4 vCPUs (Intel Xeon).", "r²SCAN single point (4 atoms, 5,292 k-points): 53 s on 4 vCPUs (Intel Xeon).", "Together these used 17 vCPU-minutes."]}}